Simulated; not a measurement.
{"material": "YRh on CdZnTe₂(001)", "family": "metallic compounds on III–V and II–VI semiconductors", "design": {"semiconductor": "CdZnTe2", "face": "(001)", "contact": "YRh"}, "name": "YRh on CdZnTe₂(001)", "semiconductor": "CdZnTe2", "semiconductor_face": "(001)", "contact": "YRh", "contact_structure": "relaxed from COD 2310893", "contact_space_group": "Pm-3m", "spin": "none, so any magnetic order is left out", "terminating_element": null, "segregated_element": null, "method": "Periodic cells of alternating semiconductor and contact, each with two interfaces and its own orientation of the contact, which takes the strain. The learned potential PET-MAD chose each cell's endings and arrangement. Our DFT code then relaxed all but the semiconductor's middle in r²SCAN (PAW, 480 eV). A barrier joins r²SCAN's Fermi level to the bulk's HSE06 band edges through the electrostatic potential in that middle, with spin–orbit coupling in the valence edge. It and the interface energy are means of the cell's two interfaces. The interface energy is against the bulk semiconductor and the strained contact, whose strain energy is the learned potential's, at the chemical potentials given, which are in the middle of any range that is left free, and against the pure element for any added atoms. That with no reservoir has each cell at the potentials that favour it least, of those that the two crystals allow with the difference between the two mixed elements held as given. A relaxation has settled once its forces are under 0.12 eV/Å and the next step promises under 0.03 eV, or once they are under 0.35 eV/Å and two steps have gained under 0.03 eV.", "check_against_measurements": {"summary": "This method failed its comparison with measurements on such contacts. Against 47 published barriers of cleanly laid contacts on III–V crystals, nearly all pure metals and two on an antimony-covered face, it was 0.30 eV off (root mean square), and 0.19 eV too low on average. The difference between two contacts on one crystal was 0.22 eV off, which is worse than the 0.17 eV of predicting none, though the difference between two semiconductors under one metal did beat that. These compounds, the ordered alloys and interface energies are unchecked. So these values are this method's, and aren't known to be a real contact's.", "properties": {}}, "notes": ["every interface is clean and at 0 K; the search lets the outer 3 to 4 Å of each crystal mix, which for a reactive metal can take up most or all of the contact, as that may be only 11 Å thick", "the search is short and can miss the lowest arrangement, and the barriers have no image lowering or band bending", "the k-mesh is shifted to leave out the zone's centre, so states at a band's very edge aren't sampled; a negative barrier means that the Fermi level lies in the band, and its size is rough", "VASP supplied the band edges' small steps from the k-mesh to the true extrema, and the spin–orbit shift", "the two mixed elements' chemical potentials differ as the energies of formation of CdTe and ZnTe do, or as nearly as the contact allows", "CdZnTe₂ is an ordered crystal, which stands for the alloy with equal parts", "a parent compound's calculated gap is 0.2 to 0.4 eV too narrow, so this crystal's is probably narrower than the real alloy's", "the comparison with measurements above has no II–VI crystal; in a separate one, electron barriers on ZnS, ZnTe and CdTe were nearly 0.4 eV too low"], "caution": "Some of these results are doubtful; see the notes after them.", "electron_barrier_eV": 0.3, "hole_barrier_eV": 1.18, "hse06_band_gap_eV": 1.48, "interface_energy_J_per_m2": -0.21, "interface_energy_with_no_reservoir_J_per_m2": 0.58, "values_are": "means over the cells", "cells_without_a_result": 0, "barrier_standard_error_eV": 0.12, "barrier_standard_error_is": "from these cells' scatter", "chemical_potentials_against_the_elements_eV": {"Cd": -0.56, "Zn": -0.56, "Te": -0.56, "Y": -0.89, "Rh": -0.89}, "cells": [{"contact_face": "(100)", "contact_strains_percent": [3.4, 3.4], "area_angstrom2": 99.8, "formula": "Cd20Rh32Te48Y39Zn20", "electron_barrier_eV": 0.21, "hole_barrier_eV": 1.27, "interface_energy_J_per_m2": -0.25, "rough_electron_barriers_at_the_semiconductors_upper_and_lower_faces_from_the_field_in_its_middle_eV": [0.11, 0.31], "k_mesh": [4, 4, 1], "largest_force_eV_per_angstrom": 0.099, "relaxation_settled": true, "thickest_mixed_layer_angstrom": 0.7, "contact_atoms": 71, "contact_atoms_over_3.6_angstrom_from_the_semiconductors": 46, "structure_from_the_learned_potential": {"lattice_angstrom": [[4.468, 8.936, 0.0], [-8.936, 4.468, 0.0], [-5.317, -2.161, 43.963]], "species": ["Rh", "Rh", "Rh", "Rh", "Rh", "Rh", "Rh", "Rh", "Te", "Y", "Y", "Y", "Y", "Y", "Y", "Y", "Te", "Te", "Te", "Te", "Te", "Te", "Cd", "Cd", "Cd", "Cd", "Cd", "Te", "Te", "Te", "Te", "Te", "Zn", "Zn", "Zn", "Zn", "Zn", "Te", "Te", "Te", "Te", "Te", "Cd", "Cd", "Cd", "Cd", "Cd", "Te", "Te", "Te", "Te", "Te", "Zn", "Zn", "Zn", "Zn", "Zn", "Te", "Te", "Te", "Te", "Te", "Cd", "Cd", "Cd", "Cd", "Cd", "Te", "Te", "Te", "Te", "Te", "Zn", "Zn", "Zn", "Zn", "Zn", "Te", "Te", "Te", "Te", "Te", "Cd", "Cd", "Cd", "Cd", "Cd", "Te", "Te", "Te", "Te", "Te", "Zn", "Zn", "Zn", "Zn", "Zn", "Te", "Te", "Te", "Te", "Te", "Te", "Y", "Y", "Y", "Y", "Y", "Y", "Y", "Y", "Rh", "Rh", "Rh", "Rh", "Rh", "Rh", "Rh", "Rh", "Y", "Y", "Y", "Y", "Y", "Y", "Y", "Y", "Rh", "Rh", "Rh", "Rh", "Rh", "Rh", "Rh", "Rh", "Y", "Y", "Y", "Y", "Y", "Y", "Y", "Y", "Rh", "Rh", "Rh", "Rh", "Rh", "Rh", "Rh", "Rh", "Y", "Y", "Y", "Y", "Y", "Y", "Y", "Y"], "cartesian_positions_angstrom": [[-4.895, 12.2, -16.97], [-3.786, 8.691, -16.928], [-0.128, 9.96, -16.97], [-1.398, 2.22, -16.908], [-2.518, 5.571, -16.862], [-5.722, 4.537, -16.872], [0.779, 6.585, -16.865], [-6.947, 7.684, -16.759], [-2.553, 11.081, -15.659], [2.032, 8.941, -15.462], [-1.468, 8.065, -15.275], [-0.439, 4.335, -15.195], [-4.599, 6.537, -15.128], [-5.494, 10.014, -15.061], [-7.978, 5.152, -15.062], [-4.027, 3.166, -15.059], [0.833, 6.756, -13.762], [-7.001, 7.702, -13.593], [-2.337, 4.578, -12.83], [-3.15, 8.762, -12.79], [-6.152, 4.162, -12.752], [3.212, 9.472, -12.718], [-2.32, 10.94, -11.101], [2.246, 7.329, -11.079], [-6.634, 6.331, -10.976], [-2.336, 6.758, -10.972], [-2.216, 2.522, -10.91], [0.009, 6.752, -9.4], [-0.048, 11.101, -9.345], [-4.515, 11.172, -9.333], [0.064, 2.276, -9.278], [-4.494, 6.672, -9.194], [-4.479, 4.396, -7.82], [-4.484, 8.955, -7.814], [0.002, 0.008, -7.836], [0.03, 4.514, -7.836], [0.006, 8.917, -7.825], [-6.702, 4.468, -6.376], [2.234, 4.468, -6.376], [2.234, 8.936, -6.376], [-2.234, 4.468, -6.376], [-2.234, 8.936, -6.376], [-2.234, 11.169, -4.653], [-6.702, 6.702, -4.653], [2.234, 6.702, -4.653], [-2.234, 2.234, -4.653], [-2.234, 6.702, -4.653], [0.0, 11.169, -2.929], [-4.468, 6.702, -2.929], [-4.468, 11.169, -2.929], [0.0, 2.234, -2.929], [0.0, 6.702, -2.929], [-4.468, 4.468, -1.464], [-4.468, 8.936, -1.464], [0.0, 0.0, -1.464], [0.0, 4.468, -1.464], [0.0, 8.936, -1.464], [-6.702, 4.468, 0.0], [2.234, 4.468, 0.0], [2.234, 8.936, 0.0], [-2.234, 4.468, 0.0], [-2.234, 8.936, 0.0], [-2.234, 11.169, 1.724], [-6.702, 6.702, 1.724], [2.234, 6.702, 1.724], [-2.234, 2.234, 1.724], [-2.234, 6.702, 1.724], [0.0, 11.169, 3.447], [-4.468, 6.702, 3.447], [-4.468, 11.169, 3.447], [0.0, 2.234, 3.447], [0.0, 6.702, 3.447], [-4.468, 4.468, 4.912], [-4.468, 8.936, 4.912], [0.0, 0.0, 4.912], [0.0, 4.468, 4.912], [0.0, 8.936, 4.912], [-6.702, 4.468, 6.376], [2.234, 4.468, 6.376], [2.234, 8.936, 6.376], [-2.234, 4.468, 6.376], [-2.234, 8.936, 6.376], [-2.39, 11.182, 8.057], [-6.775, 6.697, 8.092], [2.243, 6.703, 8.053], [-2.154, 2.238, 8.091], [-2.07, 6.691, 8.055], [-4.542, 2.184, 9.689], [0.096, 6.737, 9.894], [-4.388, 6.729, 9.69], [-4.554, 11.113, 9.902], [0.002, 2.218, 9.977], [-0.164, 8.997, 11.3], [0.48, 4.499, 11.355], [-4.464, 4.454, 10.911], [-4.309, 8.845, 11.302], [3.972, 8.879, 11.36], [1.838, 9.562, 12.947], [-6.318, 8.29, 12.95], [-2.236, 8.924, 13.048], [-0.876, 5.338, 13.522], [-4.487, 4.446, 13.485], [-3.631, 12.49, 13.547], [0.048, 7.836, 15.287], [-3.272, 6.702, 15.268], [-2.269, 3.22, 15.333], [-1.232, 11.136, 15.276], [-4.556, 10.0, 15.294], [-6.705, 5.686, 15.326], [1.123, 4.449, 15.567], [3.296, 8.921, 15.578], [2.211, 6.681, 16.998], [-4.494, 4.444, 16.967], [-0.024, 2.216, 17.022], [-1.203, 5.604, 16.998], [-2.258, 8.914, 16.949], [0.982, 10.064, 17.012], [-5.503, 7.763, 17.008], [-3.314, 12.224, 17.0], [-6.705, 5.559, 18.691], [-1.158, 11.158, 18.683], [-2.281, 3.336, 18.708], [3.331, 8.917, 18.789], [-4.476, 10.025, 18.691], [-3.359, 6.674, 18.663], [-0.038, 7.812, 18.694], [1.087, 4.45, 18.779], [-5.605, 7.8, 20.375], [-4.494, 4.448, 20.391], [-1.143, 5.563, 20.391], [-0.032, 2.212, 20.371], [-3.385, 12.272, 20.39], [-2.26, 8.915, 20.378], [1.089, 10.033, 20.396], [2.21, 6.688, 20.371], [-6.73, 5.577, 22.036], [-1.144, 11.152, 22.051], [-2.258, 3.337, 22.074], [3.322, 8.922, 22.088], [-4.494, 10.037, 22.058], [-3.374, 6.689, 22.002], [-0.026, 7.798, 22.067], [1.09, 4.454, 22.055], [-5.62, 7.819, 23.708], [-4.506, 4.431, 23.708], [-1.129, 5.559, 23.725], [-0.03, 2.235, 23.714], [-3.353, 12.268, 23.694], [-2.237, 8.94, 23.706], [1.061, 10.036, 23.724], [2.198, 6.676, 23.722], [-6.718, 5.536, 25.364], [-1.13, 11.165, 25.436], [-2.322, 3.302, 25.456], [3.311, 8.93, 25.408], [-4.445, 10.084, 25.428], [-3.372, 6.686, 25.281], [-0.024, 7.85, 25.457], [1.091, 4.457, 25.328]]}, "structure_relaxed_in_r2scan": {"lattice_angstrom": [[4.468, 8.936, 0.0], [-8.936, 4.468, 0.0], [-5.324, -2.17, 43.944]], "species": ["Rh", "Rh", "Rh", "Rh", "Rh", "Rh", "Rh", "Rh", "Te", "Y", "Y", "Y", "Y", "Y", "Y", "Y", "Te", "Te", "Te", "Te", "Te", "Te", "Cd", "Cd", "Cd", "Cd", "Cd", "Te", "Te", "Te", "Te", "Te", "Zn", "Zn", "Zn", "Zn", "Zn", "Te", "Te", "Te", "Te", "Te", "Cd", "Cd", "Cd", "Cd", "Cd", "Te", "Te", "Te", "Te", "Te", "Zn", "Zn", "Zn", "Zn", "Zn", "Te", "Te", "Te", "Te", "Te", "Cd", "Cd", "Cd", "Cd", "Cd", "Te", "Te", "Te", "Te", "Te", "Zn", "Zn", "Zn", "Zn", "Zn", "Te", "Te", "Te", "Te", "Te", "Cd", "Cd", "Cd", "Cd", "Cd", "Te", "Te", "Te", "Te", "Te", "Zn", "Zn", "Zn", "Zn", "Zn", "Te", "Te", "Te", "Te", "Te", "Te", "Y", "Y", "Y", "Y", "Y", "Y", "Y", "Y", "Rh", "Rh", "Rh", "Rh", "Rh", "Rh", "Rh", "Rh", "Y", "Y", "Y", "Y", "Y", "Y", "Y", "Y", "Rh", "Rh", "Rh", "Rh", "Rh", "Rh", "Rh", "Rh", "Y", "Y", "Y", "Y", "Y", "Y", "Y", "Y", "Rh", "Rh", "Rh", "Rh", "Rh", "Rh", "Rh", "Rh", "Y", "Y", "Y", "Y", "Y", "Y", "Y", "Y"], "cartesian_positions_angstrom": [[-4.869, 12.171, -16.944], [-3.781, 8.76, -16.922], [-0.154, 10.005, -16.937], [-1.395, 2.209, -16.899], [-2.513, 5.617, -16.867], [-5.722, 4.493, -16.862], [0.801, 6.63, -16.864], [-6.928, 7.689, -16.757], [-2.546, 11.1, -15.726], [2.041, 8.978, -15.436], [-1.476, 8.104, -15.29], [-0.474, 4.352, -15.226], [-4.572, 6.552, -15.155], [-5.496, 10.032, -15.071], [-7.948, 5.124, -15.05], [-4.036, 3.197, -15.044], [0.804, 6.772, -13.779], [-7.016, 7.704, -13.636], [-2.314, 4.552, -12.8], [-3.164, 8.799, -12.791], [-6.142, 4.132, -12.729], [3.264, 9.414, -12.683], [-2.321, 10.93, -11.075], [2.234, 7.282, -11.12], [-6.657, 6.333, -11.023], [-2.35, 6.758, -11.012], [-2.223, 2.47, -10.938], [-0.002, 6.744, -9.406], [-0.04, 11.095, -9.324], [-4.531, 11.159, -9.322], [0.061, 2.276, -9.275], [-4.504, 6.672, -9.216], [-4.478, 4.401, -7.839], [-4.482, 8.948, -7.83], [0.001, 0.002, -7.852], [0.026, 4.514, -7.853], [0.005, 8.904, -7.837], [-6.702, 4.468, -6.376], [2.234, 4.468, -6.376], [2.234, 8.936, -6.376], [-2.234, 4.468, -6.376], [-2.234, 8.936, -6.376], [-2.234, 11.169, -4.653], [-6.702, 6.702, -4.653], [2.234, 6.702, -4.653], [-2.234, 2.234, -4.653], [-2.234, 6.702, -4.653], [0.0, 11.169, -2.929], [-4.468, 6.702, -2.929], [-4.468, 11.169, -2.929], [0.0, 2.234, -2.929], [0.0, 6.702, -2.929], [-4.468, 4.468, -1.464], [-4.468, 8.936, -1.464], [0.0, 0.0, -1.464], [0.0, 4.468, -1.464], [0.0, 8.936, -1.464], [-6.702, 4.468, 0.0], [2.234, 4.468, 0.0], [2.234, 8.936, 0.0], [-2.234, 4.468, 0.0], [-2.234, 8.936, 0.0], [-2.234, 11.169, 1.724], [-6.702, 6.702, 1.724], [2.234, 6.702, 1.724], [-2.234, 2.234, 1.724], [-2.234, 6.702, 1.724], [0.0, 11.169, 3.447], [-4.468, 6.702, 3.447], [-4.468, 11.169, 3.447], [0.0, 2.234, 3.447], [0.0, 6.702, 3.447], [-4.468, 4.468, 4.912], [-4.468, 8.936, 4.912], [0.0, 0.0, 4.912], [0.0, 4.468, 4.912], [0.0, 8.936, 4.912], [-6.702, 4.468, 6.376], [2.234, 4.468, 6.376], [2.234, 8.936, 6.376], [-2.234, 4.468, 6.376], [-2.234, 8.936, 6.376], [-2.389, 11.178, 8.08], [-6.777, 6.699, 8.124], [2.234, 6.702, 8.082], [-2.164, 2.235, 8.124], [-2.081, 6.692, 8.08], [-4.55, 2.187, 9.698], [0.081, 6.743, 9.893], [-4.392, 6.735, 9.698], [-4.552, 11.114, 9.894], [-0.004, 2.225, 9.973], [-0.166, 8.998, 11.336], [0.471, 4.498, 11.395], [-4.47, 4.461, 10.941], [-4.316, 8.855, 11.338], [3.98, 8.89, 11.396], [1.848, 9.557, 12.938], [-6.335, 8.296, 12.937], [-2.24, 8.926, 13.053], [-0.873, 5.341, 13.521], [-4.484, 4.451, 13.488], [-3.627, 12.498, 13.523], [0.071, 7.836, 15.304], [-3.259, 6.699, 15.293], [-2.278, 3.226, 15.357], [-1.242, 11.146, 15.309], [-4.573, 10.006, 15.3], [-6.692, 5.68, 15.346], [1.119, 4.454, 15.561], [3.314, 8.915, 15.566], [2.211, 6.688, 17.004], [-4.49, 4.442, 17.001], [-0.025, 2.22, 17.03], [-1.202, 5.607, 17.024], [-2.254, 8.916, 16.962], [0.985, 10.056, 17.02], [-5.494, 7.778, 17.005], [-3.314, 12.224, 17.023], [-6.716, 5.569, 18.685], [-1.156, 11.157, 18.681], [-2.273, 3.331, 18.711], [3.321, 8.926, 18.787], [-4.49, 10.029, 18.682], [-3.367, 6.676, 18.654], [-0.031, 7.809, 18.689], [1.095, 4.448, 18.762], [-5.6, 7.8, 20.379], [-4.496, 4.445, 20.405], [-1.148, 5.567, 20.388], [-0.036, 2.213, 20.386], [-3.383, 12.274, 20.39], [-2.259, 8.922, 20.385], [1.083, 10.037, 20.416], [2.21, 6.697, 20.383], [-6.731, 5.572, 22.026], [-1.146, 11.152, 22.055], [-2.264, 3.337, 22.077], [3.32, 8.919, 22.08], [-4.497, 10.039, 22.056], [-3.38, 6.688, 21.989], [-0.028, 7.8, 22.071], [1.091, 4.457, 22.015], [-5.613, 7.819, 23.683], [-4.506, 4.435, 23.712], [-1.133, 5.562, 23.694], [-0.036, 2.23, 23.692], [-3.359, 12.265, 23.694], [-2.236, 8.94, 23.706], [1.06, 10.032, 23.739], [2.2, 6.684, 23.711], [-6.713, 5.543, 25.333], [-1.135, 11.164, 25.422], [-2.328, 3.308, 25.434], [3.311, 8.927, 25.382], [-4.436, 10.077, 25.42], [-3.377, 6.688, 25.261], [-0.038, 7.835, 25.449], [1.095, 4.448, 25.238]]}}, {"contact_face": "(100)", "contact_strains_percent": [-2.5, -2.5], "area_angstrom2": 99.8, "formula": "Cd20Rh36Te47Y46Zn20", "electron_barrier_eV": 0.04, "hole_barrier_eV": 1.44, "interface_energy_J_per_m2": -0.25, "k_mesh": [4, 4, 1], "largest_force_eV_per_angstrom": 0.051, "relaxation_settled": true, "thickest_mixed_layer_angstrom": 0.9, "contact_atoms": 82, "contact_atoms_over_3.6_angstrom_from_the_semiconductors": 63, "structure_from_the_learned_potential": {"lattice_angstrom": [[4.468, 8.936, 0.0], [-8.936, 4.468, 0.0], [4.982, -1.212, 44.741]], "species": ["Rh", "Rh", "Rh", "Rh", "Rh", "Rh", "Rh", "Rh", "Rh", "Y", "Y", "Y", "Y", "Y", "Y", "Y", "Y", "Y", "Te", "Te", "Te", "Te", "Te", "Te", "Cd", "Cd", "Cd", "Cd", "Cd", "Te", "Te", "Te", "Te", "Te", "Zn", "Zn", "Zn", "Zn", "Zn", "Te", "Te", "Te", "Te", "Te", "Cd", "Cd", "Cd", "Cd", "Cd", "Te", "Te", "Te", "Te", "Te", "Zn", "Zn", "Zn", "Zn", "Zn", "Te", "Te", "Te", "Te", "Te", "Cd", "Cd", "Cd", "Cd", "Cd", "Te", "Te", "Te", "Te", "Te", "Zn", "Zn", "Zn", "Zn", "Zn", "Te", "Te", "Te", "Te", "Te", "Cd", "Cd", "Cd", "Cd", "Cd", "Te", "Te", "Te", "Te", "Te", "Zn", "Zn", "Zn", "Zn", "Zn", "Y", "Te", "Te", "Te", "Te", "Te", "Te", "Y", "Y", "Y", "Y", "Y", "Y", "Y", "Y", "Y", "Rh", "Rh", "Rh", "Rh", "Rh", "Rh", "Rh", "Rh", "Rh", "Y", "Y", "Y", "Y", "Y", "Y", "Y", "Y", "Y", "Rh", "Rh", "Rh", "Rh", "Rh", "Rh", "Rh", "Rh", "Rh", "Y", "Y", "Y", "Y", "Y", "Y", "Y", "Y", "Y", "Rh", "Rh", "Rh", "Rh", "Rh", "Rh", "Rh", "Rh", "Rh", "Y", "Y", "Y", "Y", "Y", "Y", "Y", "Y", "Y"], "cartesian_positions_angstrom": [[-2.891, 3.73, -16.901], [-4.412, 8.191, -16.901], [0.146, 9.713, -16.899], [-5.834, 5.227, -16.887], [3.01, 8.189, -16.856], [1.654, 5.234, -16.851], [-1.345, 6.704, -16.819], [-2.915, 11.207, -16.798], [0.102, 2.242, -16.777], [-2.132, 8.973, -15.31], [-0.509, 4.472, -15.208], [-8.239, 4.47, -15.198], [-3.511, 5.932, -15.177], [-2.255, 1.627, -15.098], [-5.19, 3.087, -15.117], [0.865, 7.526, -15.086], [-6.485, 7.309, -15.082], [-5.172, 10.364, -15.068], [-3.917, 8.131, -12.989], [-0.377, 9.75, -12.956], [3.136, 8.479, -12.903], [1.479, 4.87, -12.873], [-2.455, 4.082, -12.835], [-6.38, 4.858, -12.773], [-2.042, 11.395, -11.104], [-2.395, 6.467, -11.097], [-2.254, 1.839, -11.049], [-6.724, 7.091, -10.997], [2.249, 6.716, -10.783], [-0.137, 6.744, -9.365], [-4.305, 11.129, -9.362], [-0.028, 2.228, -9.339], [-4.526, 6.699, -9.247], [-4.4, 2.257, -9.23], [-4.467, 4.481, -7.772], [-4.438, 8.931, -7.805], [0.025, -0.013, -7.842], [-0.022, 4.478, -7.843], [-0.024, 8.948, -7.804], [-6.702, 4.468, -6.376], [2.234, 4.468, -6.376], [2.234, 8.936, -6.376], [-2.234, 4.468, -6.376], [-2.234, 8.936, -6.376], [-2.234, 11.169, -4.653], [-6.702, 6.702, -4.653], [2.234, 6.702, -4.653], [-2.234, 2.234, -4.653], [-2.234, 6.702, -4.653], [0.0, 11.169, -2.929], [-4.468, 6.702, -2.929], [-4.468, 11.169, -2.929], [0.0, 2.234, -2.929], [0.0, 6.702, -2.929], [-4.468, 4.468, -1.464], [-4.468, 8.936, -1.464], [0.0, 0.0, -1.464], [0.0, 4.468, -1.464], [0.0, 8.936, -1.464], [-6.702, 4.468, 0.0], [2.234, 4.468, 0.0], [2.234, 8.936, 0.0], [-2.234, 4.468, 0.0], [-2.234, 8.936, 0.0], [-2.234, 11.169, 1.724], [-6.702, 6.702, 1.724], [2.234, 6.702, 1.724], [-2.234, 2.234, 1.724], [-2.234, 6.702, 1.724], [0.0, 11.169, 3.447], [-4.468, 6.702, 3.447], [-4.468, 11.169, 3.447], [0.0, 2.234, 3.447], [0.0, 6.702, 3.447], [-4.468, 4.468, 4.912], [-4.468, 8.936, 4.912], [0.0, 0.0, 4.912], [0.0, 4.468, 4.912], [0.0, 8.936, 4.912], [-6.702, 4.468, 6.376], [2.234, 4.468, 6.376], [2.234, 8.936, 6.376], [-2.234, 4.468, 6.376], [-2.234, 8.936, 6.376], [-2.367, 11.181, 8.056], [-6.689, 6.724, 8.101], [2.268, 6.708, 8.133], [-2.237, 2.192, 8.017], [-2.181, 6.745, 8.122], [-0.083, 10.4, 9.562], [-0.062, 2.287, 9.773], [0.016, 6.425, 9.932], [-4.463, 6.98, 9.928], [-4.4, 11.58, 9.96], [-3.599, 3.434, 10.816], [-1.324, 4.347, 10.891], [-4.532, 9.284, 11.134], [0.119, 8.522, 11.505], [0.082, 0.412, 11.598], [-3.815, 5.628, 12.628], [2.276, 9.276, 13.039], [-6.93, 6.275, 13.14], [-2.051, 8.251, 13.166], [-5.144, 2.886, 13.4], [-5.472, 9.892, 13.523], [-1.012, 4.292, 13.559], [0.017, 9.288, 15.497], [-3.018, 10.619, 15.496], [-0.169, 1.72, 15.501], [2.892, 7.634, 15.621], [1.275, 4.711, 15.643], [-4.676, 7.724, 15.664], [-3.074, 3.335, 15.689], [-6.095, 4.735, 15.696], [-1.64, 6.392, 15.713], [-3.857, 12.9, 17.215], [0.639, 7.0, 17.248], [2.124, 9.968, 17.3], [-3.85, 5.51, 17.336], [-6.871, 7.006, 17.342], [-2.378, 8.542, 17.339], [-0.867, 11.399, 17.341], [-5.326, 9.932, 17.361], [-0.862, 3.99, 17.391], [1.354, 4.756, 19.13], [-4.6, 7.732, 19.141], [-1.614, 6.258, 19.14], [-0.128, 1.756, 19.085], [-6.088, 4.747, 19.126], [-3.103, 3.271, 19.137], [2.86, 7.723, 19.093], [-3.1, 10.713, 19.088], [-0.109, 9.221, 19.08], [0.623, 6.994, 20.847], [-5.338, 9.97, 20.863], [-2.355, 8.486, 20.853], [-0.874, 4.007, 20.867], [-6.837, 6.982, 20.858], [-3.852, 5.499, 20.858], [2.111, 9.962, 20.844], [-3.852, 12.94, 20.844], [-0.87, 11.453, 20.86], [1.365, 4.756, 22.603], [-4.591, 7.733, 22.607], [-1.614, 6.246, 22.611], [-0.128, 1.776, 22.598], [-6.082, 4.756, 22.607], [-3.105, 3.268, 22.608], [2.854, 7.735, 22.589], [-3.102, 10.714, 22.598], [-0.122, 9.224, 22.597], [0.618, 6.991, 24.342], [-5.331, 9.97, 24.354], [-2.353, 8.477, 24.35], [-0.875, 4.011, 24.355], [-6.826, 6.99, 24.351], [-3.849, 5.499, 24.365], [2.1, 9.971, 24.355], [-3.851, 12.951, 24.343], [-0.875, 11.459, 24.351], [1.38, 4.758, 26.073], [-4.573, 7.734, 26.087], [-1.614, 6.238, 26.108], [-0.141, 1.785, 26.092], [-6.083, 4.766, 26.1], [-3.12, 3.27, 26.095], [2.854, 7.742, 26.049], [-3.1, 10.717, 26.096], [-0.129, 9.226, 26.104]]}, "structure_relaxed_in_r2scan": {"lattice_angstrom": [[4.468, 8.936, 0.0], [-8.936, 4.468, 0.0], [4.986, -1.213, 44.784]], "species": ["Rh", "Rh", "Rh", "Rh", "Rh", "Rh", "Rh", "Rh", "Rh", "Y", "Y", "Y", "Y", "Y", "Y", "Y", "Y", "Y", "Te", "Te", "Te", "Te", "Te", "Te", "Cd", "Cd", "Cd", "Cd", "Cd", "Te", "Te", "Te", "Te", "Te", "Zn", "Zn", "Zn", "Zn", "Zn", "Te", "Te", "Te", "Te", "Te", "Cd", "Cd", "Cd", "Cd", "Cd", "Te", "Te", "Te", "Te", "Te", "Zn", "Zn", "Zn", "Zn", "Zn", "Te", "Te", "Te", "Te", "Te", "Cd", "Cd", "Cd", "Cd", "Cd", "Te", "Te", "Te", "Te", "Te", "Zn", "Zn", "Zn", "Zn", "Zn", "Te", "Te", "Te", "Te", "Te", "Cd", "Cd", "Cd", "Cd", "Cd", "Te", "Te", "Te", "Te", "Te", "Zn", "Zn", "Zn", "Zn", "Zn", "Y", "Te", "Te", "Te", "Te", "Te", "Te", "Y", "Y", "Y", "Y", "Y", "Y", "Y", "Y", "Y", "Rh", "Rh", "Rh", "Rh", "Rh", "Rh", "Rh", "Rh", "Rh", "Y", "Y", "Y", "Y", "Y", "Y", "Y", "Y", "Y", "Rh", "Rh", "Rh", "Rh", "Rh", "Rh", "Rh", "Rh", "Rh", "Y", "Y", "Y", "Y", "Y", "Y", "Y", "Y", "Y", "Rh", "Rh", "Rh", "Rh", "Rh", "Rh", "Rh", "Rh", "Rh", "Y", "Y", "Y", "Y", "Y", "Y", "Y", "Y", "Y"], "cartesian_positions_angstrom": [[-2.885, 3.733, -16.868], [-4.412, 8.195, -16.877], [0.148, 9.71, -16.88], [-5.844, 5.226, -16.856], [3.018, 8.181, -16.85], [1.648, 5.245, -16.844], [-1.343, 6.706, -16.816], [-2.92, 11.199, -16.809], [0.102, 2.241, -16.777], [-2.129, 8.964, -15.309], [-0.505, 4.487, -15.232], [-8.238, 4.456, -15.227], [-3.516, 5.93, -15.156], [-2.248, 1.632, -15.112], [-5.196, 3.068, -15.126], [0.885, 7.552, -15.095], [-6.49, 7.308, -15.094], [-5.175, 10.336, -15.079], [-3.902, 8.142, -12.958], [-0.386, 9.746, -12.923], [3.144, 8.514, -12.885], [1.474, 4.849, -12.854], [-2.431, 4.12, -12.814], [-6.368, 4.822, -12.774], [-2.052, 11.358, -11.15], [-2.376, 6.496, -11.138], [-2.267, 1.83, -11.104], [-6.712, 7.075, -11.054], [2.253, 6.717, -10.824], [-0.121, 6.744, -9.357], [-4.314, 11.126, -9.356], [-0.024, 2.227, -9.352], [-4.52, 6.69, -9.25], [-4.404, 2.257, -9.232], [-4.469, 4.477, -7.8], [-4.444, 8.92, -7.832], [0.022, -0.01, -7.875], [-0.02, 4.471, -7.876], [-0.021, 8.954, -7.83], [-6.702, 4.468, -6.376], [2.234, 4.468, -6.376], [2.234, 8.936, -6.376], [-2.234, 4.468, -6.376], [-2.234, 8.936, -6.376], [-2.234, 11.169, -4.653], [-6.702, 6.702, -4.653], [2.234, 6.702, -4.653], [-2.234, 2.234, -4.653], [-2.234, 6.702, -4.653], [0.0, 11.169, -2.929], [-4.468, 6.702, -2.929], [-4.468, 11.169, -2.929], [0.0, 2.234, -2.929], [0.0, 6.702, -2.929], [-4.468, 4.468, -1.464], [-4.468, 8.936, -1.464], [0.0, 0.0, -1.464], [0.0, 4.468, -1.464], [0.0, 8.936, -1.464], [-6.702, 4.468, 0.0], [2.234, 4.468, 0.0], [2.234, 8.936, 0.0], [-2.234, 4.468, 0.0], [-2.234, 8.936, 0.0], [-2.234, 11.169, 1.724], [-6.702, 6.702, 1.724], [2.234, 6.702, 1.724], [-2.234, 2.234, 1.724], [-2.234, 6.702, 1.724], [0.0, 11.169, 3.447], [-4.468, 6.702, 3.447], [-4.468, 11.169, 3.447], [0.0, 2.234, 3.447], [0.0, 6.702, 3.447], [-4.468, 4.468, 4.912], [-4.468, 8.936, 4.912], [0.0, 0.0, 4.912], [0.0, 4.468, 4.912], [0.0, 8.936, 4.912], [-6.702, 4.468, 6.376], [2.234, 4.468, 6.376], [2.234, 8.936, 6.376], [-2.234, 4.468, 6.376], [-2.234, 8.936, 6.376], [-2.334, 11.181, 8.082], [-6.706, 6.726, 8.126], [2.271, 6.709, 8.151], [-2.244, 2.2, 8.043], [-2.169, 6.752, 8.16], [-0.062, 10.366, 9.551], [-0.071, 2.294, 9.77], [0.032, 6.407, 9.919], [-4.466, 6.993, 9.891], [-4.403, 11.574, 9.919], [-3.628, 3.389, 10.888], [-1.343, 4.336, 10.912], [-4.61, 9.294, 11.118], [0.125, 8.5, 11.539], [0.103, 0.404, 11.609], [-3.839, 5.647, 12.644], [2.292, 9.256, 12.993], [-6.961, 6.232, 13.1], [-2.034, 8.229, 13.151], [-5.105, 2.903, 13.374], [-5.468, 9.859, 13.504], [-1.006, 4.301, 13.542], [0.019, 9.31, 15.48], [-3.017, 10.62, 15.494], [-0.168, 1.728, 15.486], [2.891, 7.618, 15.615], [1.278, 4.7, 15.652], [-4.657, 7.745, 15.684], [-3.072, 3.375, 15.706], [-6.095, 4.75, 15.681], [-1.63, 6.396, 15.713], [-3.863, 12.905, 17.192], [0.643, 7.012, 17.233], [2.125, 9.97, 17.247], [-3.85, 5.525, 17.364], [-6.867, 6.998, 17.31], [-2.373, 8.547, 17.31], [-0.866, 11.413, 17.297], [-5.328, 9.949, 17.34], [-0.86, 3.999, 17.362], [1.353, 4.755, 19.146], [-4.604, 7.738, 19.163], [-1.612, 6.262, 19.166], [-0.133, 1.76, 19.087], [-6.09, 4.749, 19.146], [-3.103, 3.274, 19.161], [2.858, 7.724, 19.112], [-3.099, 10.715, 19.097], [-0.108, 9.231, 19.082], [0.625, 6.999, 20.844], [-5.337, 9.974, 20.856], [-2.353, 8.49, 20.852], [-0.874, 4.009, 20.862], [-6.838, 6.98, 20.853], [-3.852, 5.502, 20.875], [2.111, 9.962, 20.842], [-3.852, 12.941, 20.839], [-0.871, 11.455, 20.852], [1.363, 4.755, 22.618], [-4.592, 7.736, 22.623], [-1.611, 6.246, 22.628], [-0.129, 1.777, 22.603], [-6.087, 4.756, 22.621], [-3.106, 3.267, 22.626], [2.854, 7.733, 22.594], [-3.103, 10.715, 22.608], [-0.124, 9.225, 22.603], [0.62, 6.989, 24.372], [-5.331, 9.969, 24.38], [-2.355, 8.477, 24.379], [-0.876, 4.009, 24.385], [-6.824, 6.991, 24.38], [-3.848, 5.5, 24.39], [2.101, 9.971, 24.379], [-3.852, 12.953, 24.37], [-0.874, 11.46, 24.38], [1.377, 4.756, 26.1], [-4.576, 7.734, 26.091], [-1.61, 6.235, 26.123], [-0.137, 1.784, 26.104], [-6.086, 4.766, 26.115], [-3.122, 3.267, 26.096], [2.853, 7.738, 26.054], [-3.1, 10.72, 26.108], [-0.131, 9.219, 26.114]]}}, {"contact_face": "(110)", "contact_strains_percent": [3.4, -2.5], "area_angstrom2": 99.8, "formula": "Cd20Rh25Te45Y32Zn20", "electron_barrier_eV": 0.62, "hole_barrier_eV": 0.86, "interface_energy_J_per_m2": -0.15, "rough_electron_barriers_at_the_semiconductors_upper_and_lower_faces_from_the_field_in_its_middle_eV": [0.54, 0.69], "k_mesh": [4, 4, 1], "largest_force_eV_per_angstrom": 0.063, "relaxation_settled": true, "thickest_mixed_layer_angstrom": 0.3, "contact_atoms": 57, "contact_atoms_over_3.6_angstrom_from_the_semiconductors": 33, "structure_from_the_learned_potential": {"lattice_angstrom": [[4.468, 8.936, 0.0], [-8.936, 4.468, 0.0], [-2.91, 2.144, 38.907]], "species": ["Rh", "Rh", "Rh", "Y", "Rh", "Y", "Y", "Y", "Y", "Rh", "Y", "Rh", "Y", "Y", "Y", "Te", "Y", "Rh", "Te", "Te", "Te", "Te", "Cd", "Cd", "Cd", "Cd", "Cd", "Te", "Te", "Te", "Te", "Te", "Zn", "Zn", "Zn", "Zn", "Zn", "Te", "Te", "Te", "Te", "Te", "Cd", "Cd", "Cd", "Cd", "Cd", "Te", "Te", "Te", "Te", "Te", "Zn", "Zn", "Zn", "Zn", "Zn", "Te", "Te", "Te", "Te", "Te", "Cd", "Cd", "Cd", "Cd", "Cd", "Te", "Te", "Te", "Te", "Te", "Zn", "Zn", "Zn", "Zn", "Zn", "Te", "Te", "Te", "Te", "Te", "Cd", "Cd", "Cd", "Cd", "Cd", "Te", "Te", "Te", "Te", "Te", "Zn", "Zn", "Zn", "Te", "Te", "Te", "Y", "Y", "Te", "Te", "Y", "Y", "Zn", "Zn", "Rh", "Y", "Y", "Y", "Y", "Rh", "Y", "Rh", "Rh", "Rh", "Rh", "Y", "Rh", "Rh", "Rh", "Rh", "Rh", "Rh", "Y", "Y", "Y", "Y", "Y", "Y", "Rh", "Rh", "Rh", "Rh", "Rh", "Rh", "Y", "Y", "Y", "Y", "Y", "Y"], "cartesian_positions_angstrom": [[-4.453, 3.538, -16.271], [0.687, 6.567, -16.242], [-5.123, 9.487, -16.095], [-1.817, 5.046, -16.121], [-7.579, 5.173, -16.049], [3.203, 8.052, -16.014], [-4.898, 6.362, -15.94], [0.299, 9.536, -16.011], [1.206, 3.712, -15.908], [-2.29, 8.099, -15.887], [-2.613, 11.219, -15.766], [-1.603, 2.146, -15.876], [-3.682, 3.219, -13.659], [-4.484, 8.985, -13.583], [-0.158, 1.438, -13.533], [-2.757, 6.358, -13.521], [0.411, 6.925, -13.592], [1.731, 9.497, -13.294], [3.632, 7.359, -13.13], [-1.219, 9.688, -13.205], [-6.338, 4.663, -12.949], [1.43, 4.068, -12.756], [-2.24, 2.27, -11.042], [-2.199, 11.54, -10.875], [-6.612, 6.572, -10.743], [-2.29, 5.099, -10.829], [2.036, 8.251, -10.76], [-0.051, 6.671, -9.537], [-4.581, 11.229, -9.392], [-4.282, 6.718, -9.32], [-0.012, 2.169, -9.22], [-4.468, 2.236, -9.182], [-4.479, 4.515, -7.79], [-4.459, 9.0, -7.846], [0.017, -0.074, -7.778], [0.038, 4.521, -7.875], [-0.052, 8.825, -7.866], [-6.702, 4.468, -6.376], [2.234, 4.468, -6.376], [2.234, 8.936, -6.376], [-2.234, 4.468, -6.376], [-2.234, 8.936, -6.376], [-2.234, 11.169, -4.653], [-6.702, 6.702, -4.653], [2.234, 6.702, -4.653], [-2.234, 2.234, -4.653], [-2.234, 6.702, -4.653], [0.0, 11.169, -2.929], [-4.468, 6.702, -2.929], [-4.468, 11.169, -2.929], [0.0, 2.234, -2.929], [0.0, 6.702, -2.929], [-4.468, 4.468, -1.464], [-4.468, 8.936, -1.464], [0.0, 0.0, -1.464], [0.0, 4.468, -1.464], [0.0, 8.936, -1.464], [-6.702, 4.468, 0.0], [2.234, 4.468, 0.0], [2.234, 8.936, 0.0], [-2.234, 4.468, 0.0], [-2.234, 8.936, 0.0], [-2.234, 11.169, 1.724], [-6.702, 6.702, 1.724], [2.234, 6.702, 1.724], [-2.234, 2.234, 1.724], [-2.234, 6.702, 1.724], [0.0, 11.169, 3.447], [-4.468, 6.702, 3.447], [-4.468, 11.169, 3.447], [0.0, 2.234, 3.447], [0.0, 6.702, 3.447], [-4.468, 4.468, 4.912], [-4.468, 8.936, 4.912], [0.0, 0.0, 4.912], [0.0, 4.468, 4.912], [0.0, 8.936, 4.912], [-6.702, 4.468, 6.376], [2.234, 4.468, 6.376], [2.234, 8.936, 6.376], [-2.234, 4.468, 6.376], [-2.234, 8.936, 6.376], [-2.277, 11.173, 8.103], [-6.627, 6.675, 8.073], [2.126, 6.697, 8.104], [-2.191, 2.214, 8.113], [-2.182, 6.684, 8.094], [0.096, 2.757, 9.64], [-0.031, 11.107, 9.815], [-4.558, 11.649, 9.848], [-4.409, 6.812, 9.843], [-0.027, 6.344, 9.953], [-0.216, 8.735, 10.677], [-4.416, 9.226, 10.666], [-0.105, 0.945, 11.354], [-2.525, 3.902, 12.344], [-6.325, 4.612, 12.335], [-2.355, 9.002, 12.496], [0.048, 5.044, 13.156], [-4.413, 12.081, 13.162], [-5.875, 9.118, 13.124], [1.327, 8.125, 13.142], [-4.004, 6.501, 13.144], [-0.267, 10.954, 13.204], [-7.58, 6.741, 13.546], [-1.287, 1.507, 13.452], [1.899, 9.523, 15.568], [-2.83, 3.646, 15.583], [-3.699, 9.41, 15.581], [-0.78, 7.949, 15.537], [-6.044, 4.82, 15.596], [-6.363, 7.849, 15.661], [2.231, 6.448, 15.719], [-3.416, 6.441, 15.775], [-4.141, 12.328, 15.844], [-0.317, 5.042, 15.849], [-1.011, 10.958, 15.792], [-0.009, 1.996, 15.991], [-7.41, 5.657, 18.111], [-5.194, 10.151, 18.035], [-1.518, 2.801, 18.14], [0.754, 7.246, 18.002], [-4.435, 4.23, 18.028], [-2.214, 8.697, 17.98], [3.324, 8.639, 18.175], [1.165, 4.275, 18.191], [0.446, 10.226, 18.034], [-1.844, 5.76, 18.131], [-2.596, 11.626, 18.11], [-4.864, 7.181, 18.044], [-4.122, 12.434, 20.586], [-6.324, 7.918, 20.54], [1.897, 9.446, 20.586], [-0.334, 4.992, 20.586], [-1.113, 10.911, 20.482], [-3.283, 6.467, 20.505], [2.306, 6.451, 20.619], [-0.029, 1.986, 20.478], [-0.668, 7.974, 20.406], [-2.962, 3.534, 20.568], [-3.733, 9.446, 20.443], [-5.92, 4.93, 20.432]]}, "structure_relaxed_in_r2scan": {"lattice_angstrom": [[4.468, 8.936, 0.0], [-8.936, 4.468, 0.0], [-2.874, 2.194, 38.97]], "species": ["Rh", "Rh", "Rh", "Y", "Rh", "Y", "Y", "Y", "Y", "Rh", "Y", "Rh", "Y", "Y", "Y", "Te", "Y", "Rh", "Te", "Te", "Te", "Te", "Cd", "Cd", "Cd", "Cd", "Cd", "Te", "Te", "Te", "Te", "Te", "Zn", "Zn", "Zn", "Zn", "Zn", "Te", "Te", "Te", "Te", "Te", "Cd", "Cd", "Cd", "Cd", "Cd", "Te", "Te", "Te", "Te", "Te", "Zn", "Zn", "Zn", "Zn", "Zn", "Te", "Te", "Te", "Te", "Te", "Cd", "Cd", "Cd", "Cd", "Cd", "Te", "Te", "Te", "Te", "Te", "Zn", "Zn", "Zn", "Zn", "Zn", "Te", "Te", "Te", "Te", "Te", "Cd", "Cd", "Cd", "Cd", "Cd", "Te", "Te", "Te", "Te", "Te", "Zn", "Zn", "Zn", "Te", "Te", "Te", "Y", "Y", "Te", "Te", "Y", "Y", "Zn", "Zn", "Rh", "Y", "Y", "Y", "Y", "Rh", "Y", "Rh", "Rh", "Rh", "Rh", "Y", "Rh", "Rh", "Rh", "Rh", "Rh", "Rh", "Y", "Y", "Y", "Y", "Y", "Y", "Rh", "Rh", "Rh", "Rh", "Rh", "Rh", "Y", "Y", "Y", "Y", "Y", "Y"], "cartesian_positions_angstrom": [[-4.482, 3.534, -16.322], [0.644, 6.566, -16.27], [-5.149, 9.431, -16.144], [-1.847, 5.029, -16.176], [-7.6, 5.179, -16.201], [3.167, 7.99, -16.07], [-4.939, 6.326, -15.986], [0.287, 9.55, -16.06], [1.182, 3.716, -15.97], [-2.25, 8.125, -15.937], [-2.614, 11.268, -15.766], [-1.603, 2.144, -15.946], [-3.718, 3.224, -13.719], [-4.551, 8.996, -13.647], [-0.002, 1.336, -13.684], [-2.774, 6.411, -13.618], [0.433, 6.954, -13.603], [1.803, 9.523, -13.354], [3.672, 7.368, -13.17], [-1.205, 9.684, -13.254], [-6.26, 4.634, -12.635], [1.398, 4.049, -12.799], [-2.231, 2.248, -11.11], [-2.203, 11.45, -10.793], [-6.634, 6.667, -10.673], [-2.319, 5.061, -10.906], [2.006, 8.294, -10.819], [-0.077, 6.687, -9.542], [-4.619, 11.2, -9.382], [-4.248, 6.755, -9.31], [-0.048, 2.183, -9.194], [-4.428, 2.22, -9.154], [-4.48, 4.539, -7.812], [-4.461, 9.001, -7.828], [0.017, -0.084, -7.794], [0.037, 4.537, -7.883], [-0.048, 8.818, -7.864], [-6.702, 4.468, -6.376], [2.234, 4.468, -6.376], [2.234, 8.936, -6.376], [-2.234, 4.468, -6.376], [-2.234, 8.936, -6.376], [-2.234, 11.169, -4.653], [-6.702, 6.702, -4.653], [2.234, 6.702, -4.653], [-2.234, 2.234, -4.653], [-2.234, 6.702, -4.653], [0.0, 11.169, -2.929], [-4.468, 6.702, -2.929], [-4.468, 11.169, -2.929], [0.0, 2.234, -2.929], [0.0, 6.702, -2.929], [-4.468, 4.468, -1.464], [-4.468, 8.936, -1.464], [0.0, 0.0, -1.464], [0.0, 4.468, -1.464], [0.0, 8.936, -1.464], [-6.702, 4.468, 0.0], [2.234, 4.468, 0.0], [2.234, 8.936, 0.0], [-2.234, 4.468, 0.0], [-2.234, 8.936, 0.0], [-2.234, 11.169, 1.724], [-6.702, 6.702, 1.724], [2.234, 6.702, 1.724], [-2.234, 2.234, 1.724], [-2.234, 6.702, 1.724], [0.0, 11.169, 3.447], [-4.468, 6.702, 3.447], [-4.468, 11.169, 3.447], [0.0, 2.234, 3.447], [0.0, 6.702, 3.447], [-4.468, 4.468, 4.912], [-4.468, 8.936, 4.912], [0.0, 0.0, 4.912], [0.0, 4.468, 4.912], [0.0, 8.936, 4.912], [-6.702, 4.468, 6.376], [2.234, 4.468, 6.376], [2.234, 8.936, 6.376], [-2.234, 4.468, 6.376], [-2.234, 8.936, 6.376], [-2.294, 11.168, 8.108], [-6.639, 6.675, 8.075], [2.116, 6.697, 8.107], [-2.212, 2.213, 8.112], [-2.167, 6.69, 8.105], [0.077, 2.74, 9.621], [-0.042, 11.11, 9.802], [-4.569, 11.598, 9.847], [-4.415, 6.77, 9.827], [-0.019, 6.354, 9.954], [-0.228, 8.743, 10.676], [-4.345, 9.182, 10.617], [-0.085, 1.008, 11.421], [-2.538, 3.916, 12.373], [-6.356, 4.585, 12.331], [-2.363, 8.995, 12.483], [0.043, 4.998, 13.266], [-4.44, 12.08, 13.179], [-5.884, 9.109, 13.217], [1.348, 8.153, 13.199], [-4.052, 6.512, 13.172], [-0.262, 10.932, 13.228], [-7.588, 6.729, 13.502], [-1.294, 1.561, 13.483], [1.918, 9.553, 15.579], [-2.848, 3.637, 15.605], [-3.682, 9.44, 15.616], [-0.773, 7.954, 15.607], [-6.048, 4.815, 15.614], [-6.362, 7.786, 15.67], [2.24, 6.468, 15.768], [-3.413, 6.446, 15.768], [-4.154, 12.347, 15.851], [-0.331, 5.053, 15.89], [-1.014, 10.942, 15.795], [0.012, 2.03, 16.016], [-7.382, 5.69, 18.128], [-5.18, 10.173, 18.05], [-1.532, 2.809, 18.143], [0.762, 7.254, 18.035], [-4.443, 4.237, 18.041], [-2.213, 8.702, 18.02], [3.32, 8.655, 18.191], [1.185, 4.311, 18.23], [0.443, 10.246, 18.063], [-1.849, 5.761, 18.152], [-2.592, 11.64, 18.126], [-4.843, 7.2, 18.056], [-4.1, 12.463, 20.594], [-6.299, 7.955, 20.557], [1.899, 9.478, 20.599], [-0.328, 5.025, 20.587], [-1.096, 10.943, 20.496], [-3.274, 6.5, 20.515], [2.331, 6.49, 20.654], [-0.019, 2.013, 20.468], [-0.659, 7.995, 20.424], [-2.971, 3.558, 20.57], [-3.712, 9.469, 20.46], [-5.901, 4.97, 20.451]]}}, {"contact_face": "(210)", "contact_strains_percent": [6.8, -4.5], "area_angstrom2": 79.8, "formula": "Cd15Rh23Te37Y25Zn15", "electron_barrier_eV": 0.34, "hole_barrier_eV": 1.14, "interface_energy_J_per_m2": -0.21, "rough_electron_barriers_at_the_semiconductors_upper_and_lower_faces_from_the_field_in_its_middle_eV": [0.2, 0.48], "depth_of_the_deepest_atom_whose_bonding_differs_from_the_bulks_angstrom": 3.4, "k_mesh": [4, 4, 1], "largest_force_eV_per_angstrom": 0.073, "relaxation_settled": true, "thickest_mixed_layer_angstrom": 2.4, "contact_atoms": 48, "contact_atoms_over_3.6_angstrom_from_the_semiconductors": 22, "structure_from_the_learned_potential": {"lattice_angstrom": [[-8.936, 0.0, 0.0], [-4.468, -8.936, 0.0], [-2.158, -0.249, 39.202]], "species": ["Y", "Y", "Y", "Rh", "Rh", "Rh", "Y", "Y", "Y", "Rh", "Rh", "Te", "Te", "Y", "Y", "Te", "Te", "Cd", "Cd", "Cd", "Te", "Te", "Te", "Te", "Zn", "Zn", "Zn", "Zn", "Te", "Te", "Te", "Te", "Cd", "Cd", "Cd", "Cd", "Te", "Te", "Te", "Te", "Zn", "Zn", "Zn", "Zn", "Te", "Te", "Te", "Te", "Cd", "Cd", "Cd", "Cd", "Te", "Te", "Te", "Te", "Zn", "Zn", "Zn", "Zn", "Te", "Te", "Te", "Te", "Cd", "Cd", "Cd", "Cd", "Te", "Te", "Te", "Te", "Zn", "Zn", "Zn", "Te", "Te", "Te", "Y", "Y", "Y", "Rh", "Te", "Rh", "Rh", "Y", "Y", "Rh", "Te", "Rh", "Rh", "Y", "Y", "Y", "Rh", "Rh", "Rh", "Y", "Y", "Y", "Rh", "Rh", "Rh", "Y", "Y", "Y", "Rh", "Rh", "Rh", "Y", "Y", "Y", "Rh", "Rh", "Rh"], "cartesian_positions_angstrom": [[-5.757, -7.932, -16.171], [-7.258, -5.051, -16.134], [-8.646, -2.04, -16.064], [-2.561, -1.342, -15.55], [-8.844, -7.406, -15.541], [-10.018, -4.482, -15.354], [-11.671, -6.817, -14.666], [-5.655, -0.856, -14.583], [-3.839, -3.629, -14.627], [-6.573, -3.456, -13.993], [-0.19, -0.195, -13.977], [-5.578, -6.023, -13.488], [-2.699, -0.711, -12.945], [-8.437, -6.751, -12.94], [-8.602, -2.444, -12.635], [-10.726, -4.659, -12.49], [-11.504, -8.658, -12.173], [-5.491, -2.72, -11.7], [-2.273, -2.165, -10.452], [-11.296, -6.548, -10.172], [-8.657, -6.702, -9.485], [-8.684, -2.235, -9.391], [-4.89, -6.665, -9.316], [-4.621, -2.273, -9.092], [-8.902, -4.483, -7.896], [-4.478, -4.62, -7.753], [-4.461, 0.135, -7.822], [0.008, 0.083, -7.876], [-2.234, -4.468, -6.376], [-6.702, -4.468, -6.376], [-6.702, 0.0, -6.376], [-2.234, 0.0, -6.376], [-11.169, -6.702, -4.653], [-6.702, -6.702, -4.653], [-6.702, -2.234, -4.653], [-2.234, -2.234, -4.653], [-8.936, -6.702, -2.929], [-4.468, -6.702, -2.929], [-4.468, -2.234, -2.929], [-8.936, -2.234, -2.929], [-8.936, -4.468, -1.464], [-4.468, -4.468, -1.464], [-4.468, 0.0, -1.464], [0.0, 0.0, -1.464], [-2.234, -4.468, 0.0], [-6.702, -4.468, 0.0], [-6.702, 0.0, 0.0], [-2.234, 0.0, 0.0], [-11.169, -6.702, 1.724], [-6.702, -6.702, 1.724], [-6.702, -2.234, 1.724], [-2.234, -2.234, 1.724], [-8.936, -6.702, 3.447], [-4.468, -6.702, 3.447], [-4.468, -2.234, 3.447], [-8.936, -2.234, 3.447], [-8.936, -4.468, 4.912], [-4.468, -4.468, 4.912], [-4.468, 0.0, 4.912], [0.0, 0.0, 4.912], [-2.234, -4.468, 6.376], [-6.702, -4.468, 6.376], [-6.702, 0.0, 6.376], [-2.234, 0.0, 6.376], [-11.033, -6.698, 8.13], [-6.771, -6.697, 8.098], [-6.711, -2.24, 8.036], [-2.179, -2.213, 8.069], [-8.886, -6.945, 9.877], [-4.486, -6.926, 9.822], [-4.498, -2.041, 9.873], [-8.89, -2.174, 9.906], [-4.043, -4.496, 10.33], [-8.777, -4.613, 10.902], [-6.804, -1.327, 11.562], [-11.142, -4.591, 12.282], [-6.98, -8.747, 12.673], [-7.034, -4.331, 13.136], [-4.802, -6.546, 13.037], [-9.474, -2.099, 13.382], [-4.234, -2.35, 13.273], [-6.751, -1.798, 13.956], [-11.603, -8.213, 14.341], [-5.228, -8.81, 14.994], [-6.831, -6.154, 15.044], [-9.588, -5.24, 15.418], [-7.974, -8.594, 15.589], [-1.898, -2.381, 15.747], [-3.726, -4.349, 15.543], [-4.977, -1.846, 16.313], [-10.478, -7.656, 16.588], [-7.905, -1.156, 16.824], [-6.54, -4.124, 16.893], [-4.777, -7.021, 16.954], [-9.285, -3.55, 17.808], [-1.792, -0.538, 17.795], [-7.899, -6.541, 17.773], [-3.284, -2.94, 18.345], [-9.304, -8.984, 18.641], [-10.723, -5.897, 18.633], [-6.391, -2.379, 19.205], [-12.318, -8.294, 19.208], [-4.921, -5.289, 19.222], [-9.301, -1.733, 20.042], [-6.329, -7.668, 20.003], [-7.798, -4.708, 20.074], [-3.271, -1.143, 20.796], [-9.34, -7.089, 20.808], [-10.812, -4.074, 20.815], [-6.398, -0.568, 21.514], [-3.427, -6.477, 21.505], [-4.773, -3.483, 21.439], [-4.893, -8.859, 22.351], [-6.256, -5.818, 22.35], [-7.746, -2.944, 22.365]]}, "structure_relaxed_in_r2scan": {"lattice_angstrom": [[-8.936, 0.0, 0.0], [-4.468, -8.936, 0.0], [-2.178, -0.276, 39.238]], "species": ["Y", "Y", "Y", "Rh", "Rh", "Rh", "Y", "Y", "Y", "Rh", "Rh", "Te", "Te", "Y", "Y", "Te", "Te", "Cd", "Cd", "Cd", "Te", "Te", "Te", "Te", "Zn", "Zn", "Zn", "Zn", "Te", "Te", "Te", "Te", "Cd", "Cd", "Cd", "Cd", "Te", "Te", "Te", "Te", "Zn", "Zn", "Zn", "Zn", "Te", "Te", "Te", "Te", "Cd", "Cd", "Cd", "Cd", "Te", "Te", "Te", "Te", "Zn", "Zn", "Zn", "Zn", "Te", "Te", "Te", "Te", "Cd", "Cd", "Cd", "Cd", "Te", "Te", "Te", "Te", "Zn", "Zn", "Zn", "Te", "Te", "Te", "Y", "Y", "Y", "Rh", "Te", "Rh", "Rh", "Y", "Y", "Rh", "Te", "Rh", "Rh", "Y", "Y", "Y", "Rh", "Rh", "Rh", "Y", "Y", "Y", "Rh", "Rh", "Rh", "Y", "Y", "Y", "Rh", "Rh", "Rh", "Y", "Y", "Y", "Rh", "Rh", "Rh"], "cartesian_positions_angstrom": [[-5.741, -7.925, -16.21], [-7.209, -5.046, -16.178], [-8.605, -2.009, -16.055], [-2.551, -1.312, -15.506], [-8.806, -7.41, -15.559], [-9.939, -4.475, -15.316], [-11.631, -6.837, -14.699], [-5.619, -0.858, -14.561], [-3.845, -3.636, -14.668], [-6.595, -3.451, -14.019], [-0.262, -0.176, -13.97], [-5.516, -6.079, -13.571], [-2.747, -0.677, -12.912], [-8.382, -6.666, -13.04], [-8.639, -2.442, -12.652], [-10.734, -4.665, -12.494], [-11.593, -8.691, -12.192], [-5.543, -2.743, -11.708], [-2.275, -2.18, -10.474], [-11.297, -6.588, -10.231], [-8.669, -6.703, -9.473], [-8.677, -2.245, -9.382], [-4.893, -6.666, -9.321], [-4.621, -2.277, -9.092], [-8.915, -4.496, -7.914], [-4.473, -4.622, -7.766], [-4.46, 0.132, -7.84], [0.006, 0.082, -7.893], [-2.234, -4.468, -6.376], [-6.702, -4.468, -6.376], [-6.702, 0.0, -6.376], [-2.234, 0.0, -6.376], [-11.169, -6.702, -4.653], [-6.702, -6.702, -4.653], [-6.702, -2.234, -4.653], [-2.234, -2.234, -4.653], [-8.936, -6.702, -2.929], [-4.468, -6.702, -2.929], [-4.468, -2.234, -2.929], [-8.936, -2.234, -2.929], [-8.936, -4.468, -1.464], [-4.468, -4.468, -1.464], [-4.468, 0.0, -1.464], [0.0, 0.0, -1.464], [-2.234, -4.468, 0.0], [-6.702, -4.468, 0.0], [-6.702, 0.0, 0.0], [-2.234, 0.0, 0.0], [-11.169, -6.702, 1.724], [-6.702, -6.702, 1.724], [-6.702, -2.234, 1.724], [-2.234, -2.234, 1.724], [-8.936, -6.702, 3.447], [-4.468, -6.702, 3.447], [-4.468, -2.234, 3.447], [-8.936, -2.234, 3.447], [-8.936, -4.468, 4.912], [-4.468, -4.468, 4.912], [-4.468, 0.0, 4.912], [0.0, 0.0, 4.912], [-2.234, -4.468, 6.376], [-6.702, -4.468, 6.376], [-6.702, 0.0, 6.376], [-2.234, 0.0, 6.376], [-11.047, -6.694, 8.145], [-6.756, -6.7, 8.119], [-6.707, -2.245, 8.057], [-2.191, -2.219, 8.091], [-8.885, -6.933, 9.874], [-4.479, -6.917, 9.838], [-4.492, -2.048, 9.858], [-8.882, -2.159, 9.878], [-4.013, -4.487, 10.336], [-8.779, -4.588, 10.896], [-6.843, -1.289, 11.587], [-11.134, -4.6, 12.278], [-6.932, -8.769, 12.643], [-7.029, -4.317, 13.131], [-4.813, -6.502, 13.106], [-9.493, -2.113, 13.443], [-4.234, -2.346, 13.258], [-6.73, -1.789, 13.951], [-11.604, -8.209, 14.399], [-5.238, -8.768, 14.981], [-6.901, -6.111, 15.08], [-9.616, -5.213, 15.432], [-7.989, -8.614, 15.562], [-1.996, -2.398, 15.696], [-3.755, -4.402, 15.474], [-5.008, -1.841, 16.269], [-10.361, -7.613, 16.582], [-7.948, -1.142, 16.846], [-6.548, -4.105, 16.873], [-4.782, -7.005, 16.972], [-9.275, -3.568, 17.799], [-1.824, -0.516, 17.799], [-7.846, -6.571, 17.814], [-3.275, -2.938, 18.277], [-9.314, -8.993, 18.644], [-10.717, -5.892, 18.647], [-6.402, -2.37, 19.205], [-12.32, -8.3, 19.22], [-4.895, -5.278, 19.223], [-9.327, -1.742, 20.032], [-6.319, -7.672, 20.019], [-7.788, -4.706, 20.074], [-3.288, -1.161, 20.803], [-9.339, -7.097, 20.808], [-10.83, -4.077, 20.83], [-6.418, -0.592, 21.53], [-3.412, -6.488, 21.52], [-4.762, -3.488, 21.447], [-4.861, -8.871, 22.355], [-6.243, -5.832, 22.347], [-7.778, -2.946, 22.369]]}}], "notes_on_the_results": {"notes": ["in cells 1, 2, 3 and 4 the two interfaces together are rich in the semiconductor's anions, as the search could choose among a face's endings and add atoms; a real contact with fewer to draw on could have another barrier", "at electron barriers under 0.16 eV the Fermi level is inside r²SCAN's own conduction band, whose electrons may hold the barrier up", "in 1 of its 4 cells the two crystals have mixed, so the interface isn't abrupt: the barrier there is that of the mixed layer found, and not of the contact's own crystal and face, and the interface energy includes the heat of that reaction, as far as this thin cell and short search let it go", "the search could add or remove atoms at the chemical potentials given, as if from a reservoir, and the interface energy includes what that gained; had the two crystals been their only source, with pure elements left over or the alloy's proportions shifted, the same cells would give 0.58 J/m², or less if those elements reacted in turn", "along (001) this ordered alloy is a stack of pure planes, and the search tried only three of each face's four endings, so which parent compound's layer meets the contact, and a surplus of up to a plane, may come from that limit or from only a slight preference"]}, "run_times": ["structure search with the learned potential PET-MAD, 4 runs (115 to 169 atoms): 445 to 801 s each on 16 vCPUs (AMD EPYC, Intel Xeon).", "r²SCAN relaxation in our DFT code, 2 runs (159 to 169 atoms): 161 to 232 s each on 60 vCPUs (AMD EPYC, Intel Xeon).", "r²SCAN single point in our DFT code (159 atoms): 1,843 s on 60 vCPUs (Intel Xeon).", "r²SCAN single point in our DFT code, 2 runs (142 to 169 atoms): 329 to 480 s each on 60 vCPUs (AMD EPYC).", "r²SCAN relaxation in our DFT code, 2 runs (115 to 142 atoms): 159 to 596 s each on 16 vCPUs (AMD EPYC).", "r²SCAN single point in our DFT code (115 atoms): 361 s on 16 vCPUs (AMD EPYC)."]}